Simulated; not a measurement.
{"formula": "Zn4O(AsO4)2", "space_group": "P2_1/c", "property": "band gap", "method": {"name": "HSE06, without phonons or spin–orbit coupling, but for the values that name the coupling", "program": "dft", "known_error": "In our tests on 31 oxides and halides of Zn, Cd, Ga, In, Ge, Sn or Sb, HSE06's gap was nearly always narrower than the measured one, by 0.55 eV on average."}, "notes": ["Coordinates of k are in the reciprocal axes of the conventional cell."], "structure": {"cell": {"a": 9.798, "b": 8.184, "c": 10.41, "beta": 120.9}, "sites": [["Zn", "4e", 0.0162, 0.1927, 0.0059], ["Zn", "4e", 0.295, 0.7428, 0.9578], ["Zn", "4e", 0.3457, 0.1816, 0.5226], ["Zn", "4e", 0.3986, 0.0207, 0.8453], ["As", "4e", 0.0013, 0.5166, 0.2146], ["As", "4e", 0.3431, 0.5048, 0.7348], ["O", "4e", 0.022, 0.0001, 0.1363], ["O", "4e", 0.055, 0.6572, 0.8867], ["O", "4e", 0.1053, 0.1709, 0.4043], ["O", "4e", 0.1931, 0.5725, 0.2838], ["O", "4e", 0.2604, 0.6631, 0.6154], ["O", "4e", 0.278, 0.1799, 0.1547], ["O", "4e", 0.3246, 0.5244, 0.8869], ["O", "4e", 0.4545, 0.0147, 0.6927], ["O", "4e", 0.4947, 0.1742, 0.0087]], "relaxed_in": "r²SCAN", "starting_structure": "a measured one from the Crystallography Open Database"}, "values": {"band_gap_eV": 3.8, "gap_type": "direct", "valence_top_at": "Γ", "conduction_bottom_at": "Γ", "least_direct_gap_eV": 3.8, "band_gap_with_spin_orbit_eV": 3.8}, "ground_state": {"method": "r²SCAN", "program": "dft", "energy_above_hull_meV_per_atom": 0, "band_gap_eV": 2.48, "magnetic_order": "none"}, "notes_on_the_results": {"notes": ["The valence bands are as high at a point near k = (0.2, 0, −0.17), to within 0.01 eV.", "Spin–orbit coupling doesn't change the gap in r²SCAN on this structure, and so is taken not to change HSE06's."]}, "run_times": {"this_property": ["HSE06 single point with band energies (60 atoms, 20 k-points, bands at 7 k-points): 40 s on 32 vCPUs (AMD EPYC).", "r²SCAN+SOC single point with band energies (60 atoms, 16 k-points, with a search for the band edges over many further k-points): 72 s on 16 vCPUs (AMD EPYC).", "Together these used 41 vCPU-minutes.", "Of these, the runs added for a study of the band edges with spin–orbit coupling (methods run: r²SCAN+SOC) used 19 vCPU-minutes.", "A calculation may also rest on runs that weren't added for it."]}}